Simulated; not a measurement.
{"film": "amorphous In–Ga–Zn oxide (In:Ga:Zn = 3:1:2)", "defect": "an added O₂ molecule", "series": "O₂ molecules in amorphous In–Ga–Zn oxide (In:Ga:Zn = 3:1:2), from site to site", "method": "Plane-wave PAW DFT in our DFT code, at the one k-point (¼, ¼, ¼) and at the film's own fixed lattice. r²SCAN found the structures, with the middle of a smooth cutoff at 330 eV in the searches and then at 540 eV. HSE06, DD-PBE0 and HISS are single points at those structures, at 510 eV. DD-PBE0 has 1/ε∞ = 0.26 of exact exchange, by the film's calculated ε∞, and HISS is a double range-separated hybrid. An even number of electrons was relaxed without spin, and then tested for a lower magnetic state in r²SCAN, but not in the hybrids. \"HSE06, relaxed\" is no single point, but has each structure converged again in HSE06. At each charge DFT relaxed starting structures about the site. Where a first round of those gave a form of the wanted sort, with an even number of electrons, a learned potential proposed more. The lowest form of that sort was taken, which needn't be the lowest in the cell. Where hops were searched, it then settled, step by step, into any lower minimum that it reaches with its charge kept, either over less than 0.2 eV or, if that minimum is no hop away, by a way no higher than its lowest hop. The film wasn't annealed about it. The two added O stay bonded: as a molecule at 0, a superoxide at −1 and a peroxide at −2. Unlike other even forms, the molecule was relaxed with spin, as a triplet, and has to keep at least 1.4 of its spin of 2 on its own atoms. Two separate added O may lie lower, and so may the charge −4, as two oxide ions. The first starts lay within about 3.5 Å of the chosen O, and were followed wherever they relaxed to. No dispersion correction was added, which would lower a molecule's energy in the film. Its turning and rattling are treated as harmonic vibrations, which is crude in a wide void. A formation energy has the Fermi level at the same method's conduction edge, counts O from ½O₂ at rest, and has Kumagai and Oba's correction for a charge's images. A level (q/q′) is the Fermi level at which those charges' lowest forms tie. Unless they say otherwise, levels are counted from the same method's conduction edge in the perfect cell, with its atoms at rest, so a positive one is in the band. The valence edge is that cell's highest filled level, and a level under it means that the holes would rather be in the band. Two charges' forms may lie at different places, and what is calculated from both then includes the energy of that move. The edges are from a 2×2×2 mesh through Γ. Electrons that spread over more than a quarter of the atoms are the band's, and give no value. Atoms' charges and spins, lengths and harmonic wavenumbers are r²SCAN's, the last with all but the defect's own atoms held. A free energy adds the ideal gases, those atoms' modes and an O₂'s spin states, less the chosen O's three modes for each O of the film that those atoms include or replace, and no other change in the film's vibrations or edges. To see whether the glass itself had relaxed, each of r²SCAN's forms was undone and relaxed, which can miss a gain. A form one hop away wasn't, and may include one. It's the end of a hop that was recorded, and others may end lower. In, Ga and Zn count as bonded to O, F or N within 2.65, 2.35 and 2.5 Å, and to Cl within 0.35 more. Two anions are bonded within 2.1 Å, or 2.3 with Cl. A metal's count of O leaves out an added O₂. Its bond to O is broken or made if it passes that length by 0.15 Å on both sides. Coordinates are in Å from the middle of the defect's anions, or from the O that has most of a lone hole, as are a form's distances to the chosen site and to other forms. The film's change leaves out any atom that is added or taken out, with its bonds.", "film's_making": "The film is modelled by 7 cubic, periodic and stoichiometric cells of 168 atoms, with no surface and no hydrogen of their own. A learned potential cooled each from a melt, at 10 K/ps from 1,900 to 700 K, at no pressure. 1 more of this film's cells was dropped for beginning to crystallise. r²SCAN relaxed the cells to zero pressure, though a cube keeps a shear stress of about 1 GPa, and aged them: it put a vacancy (neutral, and +2) or a proton at each O, or a hydride beside each metal atom, relaxed, undid that and relaxed again, and kept any form that was over 0.04 eV lower with no O–O or metal–metal bond. A wider search can still find lower ones. A sputtered or ALD film isn't made so, and its structure may differ.", "known_errors": "At 30 sites of ten such defects in three compositions, r²SCAN's search was repeated with up to twice the starts and other random shakes. Of their 55 forms, 51 kept their energy within 0.05 eV. The other four differed by 0.3 to 0.5 eV (20 to 35% of r²SCAN's mean gap), two each way, so a search can miss a lower form. In cells four times as large, relaxed again in r²SCAN at the lower cutoff and with no new search, 55 formation energies moved by 0.13 eV, and 39 levels by 0.12 (root mean squares; both about 9% of that gap). Those of charged added O, of two holes and of two trapped electrons moved by up to 0.5. At the same structures, 16 r²SCAN levels differed in VASP by 0.04 eV, and 47 formation energies by 0.08 (root mean squares; 3 and 6% of that gap). From each method's conduction edge, 27 two-electron levels of added O, and of N, F or Cl in an O's place, lay on average 0.60 eV higher in r²SCAN than in the RPA with G₀W₀'s edge, and 0.42 higher in HSE06 (20 and 14% of G₀W₀'s gap). DD-PBE0's and HISS's differed from the RPA's by 2 and 4% of it (root mean squares).", "lab_check": "No energy or level of this defect in an amorphous film was compared with a measurement, so those and their trends with composition are unchecked. We found no sound measured energy of a peroxide of In, Ga or Zn. In crystals, the enthalpies of making Li₂O₂, SrO₂ and BaO₂ from their metals' oxides and O₂ were compared with measured ones, at 298 K and with r²SCAN's harmonic modes. HSE06's were too high by 0.29 eV for each added O (a root mean square; 49% of their size), which misses our bar of 0.2 eV, DD-PBE0's by 49%, HISS's by 41% and r²SCAN's by 27%. HSE06's changes between metals were off by 17% of the measured changes, within our bar of 50%. HSE06's gap of amorphous InGaZnO₄ is 21% under measured ones, and DD-PBE0's and HISS's are 8 to 9% over.", "cell": {"atoms": "In36 Ga12 Zn24 O96", "side_Å": 13.04, "film's_density_g/cm³": 6.19}, "site": "cell 3, site 96, an O that was chosen beside its cell's widest void", "cell's_gap_eV": {"r²SCAN": 1.14, "HSE06": 2.22, "DD-PBE0": 3.0, "HISS": 3.11, "HSE06, relaxed": 2.29}, "calculated_static_permittivity_in_the_correction": 13.9, "charges": [{"charge": "0", "starting_structures": "28", "it_is": "a triplet O₂ molecule", "bonds": ["O–O at 1.205 Å"], "its_anions": [{"atom": "O", "its_metals_(and_how_many_O_each_has)": "none", "Bader_charge_e": -0.04, "spin": 0.95}, {"atom": "O", "its_metals_(and_how_many_O_each_has)": "none", "Bader_charge_e": -0.01, "spin": 0.97}], "from_the_chosen_site_Å": 3.11, "film's_change": {"furthest_move": "O by 0.04 Å"}, "atoms_within_3.5_Å_xyz": "O 0.58 0.13 0.08; O -0.58 -0.13 -0.08; O 0.58 -3.04 0.37; O 0.62 -1.28 -2.78; O 0.56 -1.17 2.88; O -1.86 0.44 2.73; In 1.90 2.18 1.67; O 0.90 3.26 0.19; O -2.57 2.01 -0.93; Ga -2.07 1.20 -2.49; Ga -1.28 -1.25 2.98; O -0.39 1.66 -3.03", "its_own_atoms'_wavenumbers_cm⁻¹": [1597, 124, 102, 98, 84, 78], "formation_energy_eV": {"r²SCAN": -0.13, "HSE06": 0.17, "DD-PBE0": 0.17, "HISS": 0.12, "HSE06, relaxed": 0.17}, "to_add_for_a_free_energy_eV": {"against": "0.2 bar of O₂", "100 °C": 0.56}}, {"charge": "−1", "starting_structures": "14, of which 1 shared their charge with a band, or had another spin on the molecule", "it_is": "a superoxide ion", "bonds": ["O–O at 1.331 Å"], "its_anions": [{"atom": "O", "its_metals_(and_how_many_O_each_has)": "Zn at 2.23 Å (4 O), In at 2.46 Å (5 O)", "Bader_charge_e": -0.44, "spin": 0.4}, {"atom": "O", "its_metals_(and_how_many_O_each_has)": "Ga at 2.08 Å (4 O)", "Bader_charge_e": -0.39, "spin": 0.48}], "from_the_chosen_site_Å": 3.69, "film's_change": {"furthest_move": "O by 0.78 Å", "move_over_0.5_Å": "1 O", "bonds_made": "1 In–O"}, "atoms_within_3.5_Å_xyz": "O -0.52 -0.24 0.33; O 0.52 0.24 -0.33; Ga 0.16 0.65 -2.34; Zn -2.44 0.54 -0.50; O -1.22 1.82 -1.58; In 0.41 -1.59 2.16; O 1.63 0.25 2.21; O 1.41 -0.85 -2.31; O 0.70 2.60 1.25; Zn 2.44 1.48 0.98; Zn -0.30 3.12 -0.32; O 2.07 -2.26 1.00; O -0.14 -3.21 -0.64; O -2.63 -0.82 -1.91; In 0.13 1.54 3.02; O -3.16 -0.02 1.28; In 1.96 -2.60 -1.18", "its_own_atoms'_wavenumbers_cm⁻¹": [1131, 442, 296, 252, 165, 154], "highest_filled_Kohn–Sham_level,_where_it's_over_the_valence_edge_and_lies_at_the_defect,_from_the_conduction_edge_eV": {"r²SCAN": -0.87, "HSE06, relaxed": -1.94}, "formation_energy_eV": {"r²SCAN": -0.04, "HSE06": 0.26, "DD-PBE0": -0.09, "HISS": -0.2, "HSE06, relaxed": 0.22}, "of_which_the_images'_correction_in_r²SCAN_eV": 0.1, "to_add_for_a_free_energy_eV": {"against": "0.2 bar of O₂", "100 °C": 0.7}}, {"charge": "−2", "starting_structures": "40", "it_is": "a peroxide ion", "bonds": ["O–O at 1.478 Å"], "its_anions": [{"atom": "O", "its_metals_(and_how_many_O_each_has)": "Ga at 2.02 Å (4 O), In at 2.37 Å (5 O)", "Bader_charge_e": -0.66}, {"atom": "O", "its_metals_(and_how_many_O_each_has)": "In at 2.18 Å (5 O), In at 2.21 Å (5 O)", "Bader_charge_e": -0.75}], "from_the_chosen_site_Å": 4.89, "film's_change": {"furthest_move": "O by 1.89 Å", "move_over_0.5_Å": "10 O, 4 In and 5 Zn", "bonds_broken": "7 In–O and 5 Zn–O", "bonds_made": "3 In–O and 4 Zn–O"}, "atoms_within_3.5_Å_xyz": "O -0.44 -0.42 -0.42; O 0.44 0.42 0.42; Ga -0.93 -1.53 1.20; In -0.73 1.65 1.83; O -2.06 -0.07 1.59; In -2.45 0.76 -0.83; In 2.07 1.76 -0.11; O 0.86 -2.06 1.64; O -1.75 2.45 0.09; Ga 1.84 -0.78 2.58; O 0.83 2.99 1.21; O 2.93 0.32 1.57; O -1.68 -2.90 0.11; O 0.54 0.29 3.43", "its_own_atoms'_wavenumbers_cm⁻¹": [898, 455, 383, 313, 307, 226], "highest_filled_Kohn–Sham_level,_where_it's_over_the_valence_edge_and_lies_at_the_defect,_from_the_conduction_edge_eV": {"HSE06, relaxed": -1.71}, "formation_energy_eV": {"r²SCAN": -0.14, "HSE06": -0.29, "DD-PBE0": -0.99, "HISS": -1.35, "HSE06, relaxed": -0.4}, "of_which_the_images'_correction_in_r²SCAN_eV": 0.22, "to_add_for_a_free_energy_eV": {"against": "0.2 bar of O₂"}}], "between_the_charges'_forms_in_r²SCAN_Å": {"0 and −1": 6.6, "0 and −2": 1.8, "−1 and −2": 5.4}, "levels_from_the_conduction_edge_eV": {"(0/−2)": {"r²SCAN": -0.01, "HSE06": -0.23, "DD-PBE0": -0.58, "HISS": -0.73, "HSE06, relaxed": -0.28}, "(0/−1)": {"r²SCAN": 0.08, "HSE06": 0.09, "DD-PBE0": -0.26, "HISS": -0.33, "HSE06, relaxed": 0.05}, "(−1/−2)": {"r²SCAN": -0.1, "HSE06": -0.55, "DD-PBE0": -0.89, "HISS": -1.14, "HSE06, relaxed": -0.62}}, "correlation_energy_U,_the_second_electron's_level_less_the_first's_eV": {"r²SCAN": -0.18, "HSE06": -0.64, "DD-PBE0": -0.63, "HISS": -0.82, "HSE06, relaxed": -0.67}, "stablest_of_these_charges_at_the_conduction_edge,_before_any_hop": {"r²SCAN": "−2", "HSE06": "−2", "DD-PBE0": "−2", "HISS": "−2", "HSE06, relaxed": "−2"}, "those_methods_agree_on_it": true, "notes": ["At charge −2, the film doesn't go back once the defect is undone, but in r²SCAN stays 0.16 eV over where it began."], "note_on_the_runs": "A run of rough relaxations has up to four, with the time of all and the steps of the longest.", "run_times": ["rough r²SCAN relaxations of a search, in our DFT code, 8 runs (168 to 170 atoms): 52 to 3,180 s each on 8 vCPUs (AMD EPYC, Intel Xeon).", "rough r²SCAN relaxations of a search, in our DFT code, 29 runs (168 to 170 atoms): 71 to 3,614 s each on 4 vCPUs (AMD EPYC, Intel Xeon).", "relaxations with a learned potential, and not DFT, 2 runs (170 atoms): 7 to 9 s each on one shared H100.", "r²SCAN relaxation and single point, in our DFT code (170 atoms): 758 s on 16 vCPUs (Intel Xeon).", "single points in HSE06, DD-PBE0, HISS, with the search for lower states, in our DFT code, 3 runs (170 atoms): 44 to 133 s each on one H100.", "HSE06 relaxation and single point, in our DFT code, 3 runs (170 atoms): 28 to 61 s each on one H100.", "r²SCAN force constants by finite differences, in our DFT code, 4 runs (168 to 170 atoms): 606 to 1,698 s each on 8 vCPUs (AMD EPYC, Intel Xeon).", "r²SCAN relaxation and single point, in our DFT code, 4 runs (168 to 170 atoms): 272 to 894 s each on 8 vCPUs (AMD EPYC, Intel Xeon).", "the molecule O₂ in each method, in our DFT code (2 atoms): 46 s on one H200.", "single points in HSE06, DD-PBE0, HISS, with the search for lower states, in our DFT code (168 atoms): 52 s on one H200.", "HSE06 relaxation and single point, in our DFT code (168 atoms): 31 s on one H200.", "single points in r²SCAN, HSE06, DD-PBE0, HISS, with the search for lower states, in our DFT code (168 atoms): 130 s on one H200.", "single points in HSE06, with the search for lower states, in our DFT code (168 atoms): 42 s on one H200."]}